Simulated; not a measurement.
{"step": "CH3N(C)CH3* → N(CH3)2* + C*", "face": "RhAl(110)", "about": "Part of a network of reactions for the thermal atomic layer deposition of RhAl on itself. The slab was cut from the crystal at rev-vdW-DF2's lattice (a = 2.990 Å), and is 6.4 Å thick, with its lowest 50% of atoms held and Al and Rh outermost. In rev-vdW-DF2 it had the lowest surface energy of 8 endings of 5 low-index faces that aren't polar, each in its smallest cell, at chemical potentials midway between those of the film's equilibria with its two neighbouring solids. In rev-vdW-DF2's tests of this slab with Cl, CO and an adatom, a finer k-mesh than the energies' moved an energy of adsorption by up to 0.04 eV (2.3%), a wider cell (where the site was the same) by 0.009 eV (0.5%), and more held layers by 0.06 eV (3.7%), where the percentages are of those energies' mean size.", "method": "Plane-wave PAW DFT in our DFT code. rev-vdW-DF2 made the structures and vibrations, from starts that learned potentials proposed, and r²SCAN+rVV10, optB88-vdW and RPBE are single points on those structures. optB88-vdW is close kin to rev-vdW-DF2, so their agreement shows little, and RPBE has no dispersion, so it binds large fragments too weakly. A star marks what is adsorbed. Each fragment is alone in its cell on a clean face, where a film that grows is crowded and rough. Energies are electronic, with no zero-point energy unless they say so. The slab is Al32Rh32, with its lowest 32 atoms held, in a cell of 1.01 nm² by 25 Å, with a dipole correction. Its k-mesh is 2×2 shifted for structures and 3×3 for energies, which are extrapolated from a Gaussian smearing of 0.2 eV. Each energy had a search for lower electronic states. rev-vdW-DF2's also tested for a magnet, and the other methods have spin only where it found one. Wavenumbers are with the slab held still, so by the reduced mass the stretch of a bond to one of its atoms is too low, by up to about half where that atom is much the lighter. Reactants and products are each at their lowest found, and apart, from runs that aren't among those timed here. Atoms count as bonded within 1.22 times the sum of their covalent radii plus 0.1 Å, and hollows of different stacking aren't told apart.", "search": "The learned potential PET-MAD began 18 scans and 40 guesses with the bonds half made, and refined the lowest, which it also tried at 24 other places. Another learned potential climbed from 32 copies of the lowest tops. DFT tried 2 of the lowest paths, and a lower one may exist. Moves between sites and conformers are taken to be faster than the step. One calculator jumped between all these structures, which is the likely cause of any warning on its trajectory's energy.", "known_errors": ["Against 15 barriers of small molecules on Ru, Rh, Ir and NiAl, derived from measurements (three are those of functionals that match molecular beams, one of them RPBE), the mean absolute error was 0.41 eV (46% of the mean size) in rev-vdW-DF2, 0.50 (55%) in r²SCAN+rVV10, 0.35 (39%) in optB88-vdW and 0.16 (18%) in RPBE. On average rev-vdW-DF2 put the 7 from the gas 0.56 eV (77%) too low, the 5 splittings on the surface 0.29 eV (31%) too low and the 3 recombinations 0.28 eV (22%) too high. In rev-vdW-DF2, 29 differences between them of over 0.2 eV (0.87 on average) were 58% off, and 86% had the right sign. So rev-vdW-DF2 missed our pass mark (0.2 eV and 25%, with differences under 50% off and 85% right in sign). RPBE met it. Trends between faces are barely tested. No measured case had a halogen, a precursor or a large ligand, or was on Mo or a silicide.", "A random 162 steps were searched again on PET-MAD alone, about three times as hard and from another seed. In rev-vdW-DF2 its top was over 0.1 eV lower (about 14% of a typical barrier) in 24, and that much higher in 11. Only 10 of the lower ones were converged saddles that lead to the products, and those were at most 0.5 eV lower.", "As a test of the program alone, VASP made r²SCAN+rVV10 single points on the same structures for 1099 steps of smaller fragments without spin. Its barriers differed from our DFT code's by a mean 0.004 eV (0.6% of their mean size), and by at most 0.03."], "outcome": "The top is a saddle that was converged on DFT's forces, with a negative curvature along its mode. DFT relaxations from its two sides gave the structures before and after it. Those could stop at 0.05 eV/Å, so either may be a shelf and no true minimum.", "top_above_the_reactants_eV": {"rev-vdW-DF2": 1.86, "r²SCAN+rVV10": 1.97, "optB88-vdW": 1.74, "RPBE": 1.91, "range": "0.23 eV, 12% of their mean size (0.23 eV without RPBE)"}, "reaction_energy_eV": {"rev-vdW-DF2": 1.42, "r²SCAN+rVV10": 1.37, "optB88-vdW": 1.29, "RPBE": 1.91, "range": "0.62 eV, 41% of their mean size (0.13 eV without RPBE)", "signs": "agree"}, "rates": {"about": "By transition-state theory, at kT/h over the highest in free energy of the top and the two sides, with no tunnelling, diffusion or count of equivalent paths. Where two fragments meet, a constant is per site, and is to be multiplied by both coverages. The adsorbate's atoms vibrate harmonically on a rigid slab, with imaginary modes and those under 50 cm⁻¹ raised to that, which understates the entropy of what is loosely bound.", "°C": [200, 300, 400], "forward": {"rev-vdW-DF2_zero_point_change_to_the_top_eV": -0.09, "rev-vdW-DF2_prefactor_over_the_top_at_300_°C_per_s": "5.7e+12", "log10_rate_constant_per_s": {"rev-vdW-DF2": [-6.0, -2.7, -0.4], "r²SCAN+rVV10": [-7.2, -3.7, -1.2], "optB88-vdW": [-4.8, -1.7, 0.5], "RPBE": [-7.8, -4.3, -1.8], "range": [3.0, 2.6, 2.3], "range_without_RPBE": [2.4, 2.0, 1.7]}}, "backward": {"rev-vdW-DF2_zero_point_change_to_the_top_eV": -0.03, "rev-vdW-DF2_prefactor_over_the_top_at_300_°C_per_s": "7.2e+13", "log10_rate_constant_per_s": {"rev-vdW-DF2": [9.4, 10.3, 10.9], "r²SCAN+rVV10": [7.8, 8.9, 9.7], "optB88-vdW": [9.3, 10.2, 10.8], "RPBE": [13.0, 13.1, 13.1], "range": [5.2, 4.2, 3.4], "range_without_RPBE": [1.6, 1.4, 1.2]}}}, "in_rev-vdW-DF2": {"apart": {"CH3N(C)CH3*": "C to 2 Rh", "N(CH3)2*": "N to 1 Al and 1 Rh", "C*": "C to 2 Al and 2 Rh"}, "along_the_path": {"before": {"eV_against_the_top_on_the_structures_mesh": -1.85, "parting_C1–N2_Å": 1.32, "bonded": "C to 2 Rh"}, "top": {"eV_against_the_top_on_the_structures_mesh": 0.0, "parting_C1–N2_Å": 2.51, "bonded": "C to 2 Al and 2 Rh; N to 1 Al"}, "after": {"eV_against_the_top_on_the_structures_mesh": -0.42, "parting_C1–N2_Å": 3.3, "bonded": "C to 2 Al and 2 Rh; N to 1 Al and 1 Rh"}}, "at_the_top": {"bonds_to_the_slab_Å": {"C1–Rh(s)": [1.87, 1.87], "C1–Al(s)": [2.35, 2.53], "N2–Al(s)": [1.87]}, "own_bonds_Å": {"N2–C3": 1.45, "N2–C7": 1.45}, "bader_charge_e": -1.18, "bader_charges_e": {"C1": -0.65, "N2": -1.24, "C3": 0.35, "C7": 0.35}, "work_function_eV": {"clean": 5.05, "with_it": 4.57}, "d_band_centre_of_the_bonded_atoms_when_clean_eV": -1.61, "largest_move_of_a_slab_atom_Å": 0.59, "wavenumbers_cm-1": "81i 51 70 89 152 185 237 261 274 496 567 580 933 1026 1049 1090 1148 1215 1379 1396 1399 1412 1423 1444 2870 2875 2913 2920 2979 2983", "structure_Å": "C1 0.00 0.00 1.11; N2 1.75 -1.22 2.42; C3 2.43 -0.23 3.22; H4 3.30 -0.66 3.76; H5 2.80 0.60 2.60; H6 1.74 0.19 3.98; C7 1.14 -2.25 3.23; H8 0.45 -1.80 3.97; H9 0.56 -2.95 2.61; H10 1.89 -2.84 3.78; Al(s) -1.86 1.32 0.01; Al(s) 1.87 -1.31 0.55; Rh(s) 0.80 1.20 -0.09; Rh(s) -0.87 -1.16 -0.09"}}, "run_times": ["a search for a fragment's poses with the learned potential PET-MAD (74 atoms): 372 s on 16 vCPUs (AMD EPYC).", "a search for a step's saddles with the learned potential PET-MAD (74 atoms): 494 s on 16 vCPUs (AMD EPYC).", "rev-vdW-DF2 search for a saddle and its ends in our DFT code, with the learned potential PET-MAD choosing the steps (74 atoms): 6,698 s on 16 vCPUs (Intel Xeon).", "rev-vdW-DF2 relaxation of a slab in our DFT code (64 atoms): 21 s on 16 vCPUs (AMD EPYC).", "rev-vdW-DF2 single point on a slab in our DFT code, with a search for lower electronic states, 3 runs (64 to 74 atoms): 12 to 163 s each on 16 vCPUs (AMD EPYC).", "r²SCAN+rVV10 single point on a slab in our DFT code, with a search for lower electronic states, 2 runs (64 to 74 atoms): 72 to 125 s each on 16 vCPUs (AMD EPYC, Intel Xeon).", "optB88-vdW single point on a slab in our DFT code, with a search for lower electronic states, 2 runs (64 to 74 atoms): 21 to 119 s each on 16 vCPUs (AMD EPYC, Intel Xeon).", "RPBE single point on a slab in our DFT code, with a search for lower electronic states, 2 runs (64 to 74 atoms): 18 to 21 s each on 16 vCPUs (AMD EPYC).", "searches for saddles and their ends with a learned potential, and not DFT (74 atoms): 44 s on one shared H100.", "rev-vdW-DF2 force constants of an adsorbate by finite differences in our DFT code, 2 runs (74 atoms): 462 to 469 s each on 16 vCPUs (AMD EPYC, Intel Xeon)."]}